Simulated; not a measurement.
{"formula": "Ba2InGe2", "space_group": "P4/mbm", "property": "Bader charges", "method": {"name": "r²SCAN, with Bader's analysis of the density", "program": "our DFT code", "known_error": "In our tests on over 100 crystals, our DFT code's and VASP's mean charges of an element differed by 0.01 e in the median, and by about 0.3 e at most, in perchlorates, where our DFT code's match a calculation with all the electrons."}, "notes": ["A Bader charge is not an oxidation state: in a salt it's usually smaller, and in an alloy it also counts how the atoms share the space.", "Our own script averages the atoms' charges, and gives any maximum of the density on a bond between two like atoms of a non-metal or metalloid to those atoms.", "Electrons between the atoms, as in an electride, count as an atom's unless the density has a maximum there."], "structure": {"cell": {"a": 7.74, "c": 5.175}, "sites": [["Ba", "4g", 0.1773, 0.6773, 0], ["In", "2b", 0, 0, 0.5], ["Ge", "4h", 0.3841, 0.8841, 0.5]], "relaxed_in": "r²SCAN", "starting_structure": "a calculated one from the Alexandria database"}, "values": {"mean_charges_e": {"Ba": 1.15, "In": -0.34, "Ge": -0.98}, "mean_basin_volumes_Å3": {"Ba": 28.8, "In": 35.4, "Ge": 31.1}}, "ground_state": {"method": "r²SCAN", "program": "our DFT code", "energy_above_hull_meV_per_atom": 125, "magnetic_order": "none"}, "run_times": {"this_property": ["Our DFT code, r²SCAN single point with Bader charges (10 atoms, 300 k-points): 62 s on 4 vCPUs (Intel Xeon)."]}}